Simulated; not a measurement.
{"material": "amorphous C₇₄H₂₆ at 1.792 g/cm³", "nominal_atomic_percent": {"C": 74.0, "H": 26.0}, "how_its_cells_were_made": "Learned potentials (NEPs) cooled 6 melts of about 123 atoms (starting temperature 4000 K) at 140 to 560 K/ps, at the stated density. Of several coolings of each, the amorphous one of lowest energy was annealed by the learned potential PET-MAD. The amorphous ones were 6 from NEP89. VASP, in r²SCAN+rVV10 without spin, then relaxed each glass's atoms at 0 K. Springs hindered gas molecules from forming while it was hot. The density is an input. So fast a quench leaves far more dangling bonds than a real film has, and the composition may really crystallise or unmix.", "cell": "Number 3 of 6. One cell's values scatter about the glass's.", "atoms_in_the_cell": {"C": 91, "H": 32}, "structure": {"method": "A learned potential's quench, last relaxed in r²SCAN+rVV10 by our DFT code.", "cubic_cell_side_angstrom": 10.14, "positions_angstrom": {"C": [[8.25, 3.65, 6.3], [6.49, 4.53, 3.3], [1.19, 4.84, 4.85], [1.07, 2.38, 6.24], [9.75, 7.76, 1.8], [0.46, 5.77, 2.69], [4.96, 10.13, 3.91], [2.47, 0.96, 9.61], [0.26, 4.97, 3.86], [2.84, 9.61, 5.18], [6.24, 9.32, 4.0], [2.18, 9.69, 9.39], [3.47, 2.65, 6.84], [3.29, 1.36, 0.52], [2.9, 8.21, 5.31], [4.16, 3.66, 2.6], [1.91, 5.99, 5.33], [8.87, 4.67, 8.46], [8.12, 8.37, 5.52], [4.62, 6.59, 7.87], [0.99, 8.08, 7.78], [4.42, 3.55, 1.21], [4.82, 3.51, 4.93], [9.18, 1.73, 1.91], [2.09, 7.09, 7.62], [1.99, 7.33, 4.74], [9.36, 2.97, 1.3], [1.28, 9.33, 8.41], [5.72, 3.25, 7.15], [3.69, 0.39, 1.59], [7.07, 1.5, 0.76], [9.38, 3.98, 5.58], [7.92, 9.66, 8.96], [7.88, 7.6, 0.25], [3.25, 7.08, 8.36], [8.85, 4.68, 9.82], [0.46, 1.91, 3.88], [8.43, 3.46, 0.4], [7.0, 7.77, 7.51], [4.54, 2.82, 7.72], [0.41, 7.16, 2.78], [9.08, 4.43, 4.31], [6.57, 5.78, 1.12], [0.21, 5.13, 1.5], [6.28, 8.27, 2.98], [6.47, 6.97, 3.3], [7.77, 7.07, 6.41], [1.85, 5.98, 6.69], [2.16, 2.22, 7.28], [7.05, 9.33, 5.09], [4.89, 2.5, 9.18], [8.89, 9.03, 6.7], [6.69, 7.01, 0.39], [0.66, 3.99, 5.99], [6.75, 3.45, 8.1], [7.83, 8.93, 7.79], [1.63, 0.06, 4.77], [3.63, 3.05, 5.48], [1.82, 1.79, 8.54], [4.05, 2.6, 0.31], [9.39, 9.1, 2.03], [0.52, 3.69, 1.35], [0.94, 4.89, 7.23], [6.52, 5.76, 2.46], [0.87, 9.32, 3.89], [7.59, 4.19, 4.11], [7.2, 3.62, 5.37], [8.15, 0.93, 1.39], [3.08, 7.38, 9.81], [5.69, 7.69, 7.93], [4.51, 0.71, 2.67], [8.05, 3.8, 7.67], [10.09, 9.88, 2.98], [9.8, 5.62, 7.79], [7.21, 2.75, 0.2], [9.5, 5.69, 0.55], [10.02, 1.13, 2.88], [1.07, 7.91, 3.83], [4.26, 10.0, 5.07], [8.41, 9.7, 1.23], [3.41, 9.17, 1.29], [3.13, 6.34, 0.52], [9.92, 7.98, 7.09], [6.28, 3.08, 9.32], [2.88, 8.76, 0.11], [7.94, 9.04, 0.07], [9.27, 6.66, 6.75], [5.91, 3.47, 5.79], [5.13, 3.96, 3.56], [9.1, 7.0, 0.78], [1.17, 1.45, 4.95]], "H": [[6.88, 0.02, 5.78], [8.31, 0.53, 8.91], [0.64, 10.12, 8.05], [1.02, 3.55, 0.38], [4.83, 9.58, 5.89], [3.28, 5.34, 0.14], [6.56, 6.75, 4.35], [3.8, 7.79, 5.73], [9.63, 6.36, 5.76], [1.37, 4.34, 8.07], [6.06, 8.58, 1.97], [6.65, 4.85, 0.58], [5.78, 7.56, 0.15], [0.15, 2.02, 6.72], [4.97, 5.77, 8.52], [2.76, 2.99, 4.84], [5.38, 8.56, 8.51], [7.25, 6.25, 5.92], [0.74, 1.74, 8.68], [3.25, 3.22, 2.98], [6.23, 0.87, 0.49], [4.54, 6.14, 6.87], [5.14, 4.25, 0.83], [2.99, 6.45, 1.58], [1.2, 3.32, 2.11], [8.75, 8.06, 4.69], [3.84, 8.42, 1.96], [9.28, 10.04, 6.53], [0.18, 2.93, 3.86], [0.05, 6.21, 8.61], [4.95, 1.69, 2.65], [5.07, 1.41, 9.08]]}}, "density": {"method": "It's an input.", "g_per_cm3": 1.79}, "pressure": {"method": "The static pressure at that density, in r²SCAN+rVV10 by our DFT code.", "known_error": "It was within 1.5 GPa of VASP's in 19 films. It depends on the quench, and isn't a prediction of a deposited film's stress.", "gpa": 2.2}, "thermal_conductivity": {"method": "Calculated by the harmonic theory of Allen and Feldman, in r²SCAN+rVV10 without spin, by our plane-wave PAW DFT code. That relaxed the cell's atoms again at its volume, to 0.003 eV/Å, and found its force constants by perturbation theory, at 500 eV and the k-point (¼, ¼, ¼). They were interpolated to 4×4×4 wavevectors. The long-ranged forces of the Born charges are left out in this cell, where the filled and empty levels at that k-point, which may be a defect's, lie within 0.5 eV, and the levels there are smeared by 0.05 eV. A mode's diffusivity sums its couplings to the others by the heat flux, and we gave that sum's delta function a Gaussian's standard deviation of 2.5 meV, which is four spacings of the lower half of the modes. The modes have Bose–Einstein statistics, and the structure is frozen at every temperature. Anharmonicity, the long free paths of sound waves, any electrons' heat and a film's interfaces are left out.", "known_error": "It failed its check, and can read far too low. For 17 films of silicon nitride, silicon and carbon at room temperature, it gave a median 0.7 of the measured value, and 0.4 to 1.0 for eight in ten. It told them apart no better than one constant does. Hydrogenated silicon came out at a third of the measured value, and a bulk diamond-like carbon at under a tenth. Three carbon films read 0.8 to 1.5 at room temperature, and 0.4 to 0.9 at 100 K.", "at_300_k_w_per_m_k": 1.1, "along_x_y_and_z_at_300_k_w_per_m_k": [0.98, 1.12, 1.21], "by_temperature_w_per_m_k": {"100 K": 0.348, "150 K": 0.571, "200 K": 0.777, "250 K": 0.956, "300 K": 1.1, "400 K": 1.33, "500 K": 1.48, "600 K": 1.58}}, "run_times": ["r²SCAN+rVV10 relaxation, perturbation theory and Allen–Feldman sums in our DFT code (123 atoms): 607 s on 16 vCPUs (AMD EPYC)."]}